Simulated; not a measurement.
{"formula": "C20H19F", "space_group": "P-1", "property": "spin–orbit splittings at the band edges", "method": {"name": "r²SCAN with spin–orbit coupling", "program": "dft", "known_error": "In our tests on 11 semiconductors with no atom heavier than tellurium, r²SCAN's split-off energies were typically 5% under the measured ones (in Carrier and Wei, arXiv:cond-mat/0403409), while its gaps are usually too narrow, and its spin splittings have had only one test against measurement (Sakano et al., arXiv:1205.3005)."}, "notes": ["The bands, and so the gap, were made self-consistent with spin–orbit coupling, with no atom moved.", "The crystal has an inversion, which with time reversal keeps every level twofold, so no band's spins are split.", "Coordinates of k are in the reciprocal axes of the conventional cell.", "The remaining notes are on the crystal's structure and ground state.", "In a crystal of molecules, the gap in r²SCAN+rVV10 was typically 35 to 45% narrower than by G₀W₀ in our tests."], "structure": {"cell": {"a": 7.454, "b": 9.104, "c": 10.884, "alpha": 97.56, "beta": 110.26, "gamma": 93.31}, "sites": [["C", "2i", 0.0427, 0.2945, 0.4587], ["C", "2i", 0.046, 0.1912, 0.354], ["C", "2i", 0.0898, 0.934, 0.6969], ["C", "2i", 0.0933, 0.0402, 0.8157], ["C", "2i", 0.0966, 0.7279, 0.4852], ["C", "2i", 0.1233, 0.3177, 0.8761], ["C", "2i", 0.1809, 0.1939, 0.8178], ["C", "2i", 0.1991, 0.4613, 0.8849], ["C", "2i", 0.2019, 0.9815, 0.9449], ["C", "2i", 0.2323, 0.9553, 0.6426], ["C", "2i", 0.2324, 0.8519, 0.5354], ["C", "2i", 0.3251, 0.2183, 0.7648], ["C", "2i", 0.3405, 0.4862, 0.8306], ["C", "2i", 0.3825, 0.0834, 0.7028], ["C", "2i", 0.4028, 0.3655, 0.7681], ["C", "2i", 0.4167, 0.6465, 0.8413], ["C", "2i", 0.4193, 0.3333, 0.21], ["C", "2i", 0.4373, 0.9294, 0.2941], ["C", "2i", 0.4579, 0.4455, 0.3348], ["C", "2i", 0.4584, 0.6027, 0.3014], ["H", "2i", 0.0546, 0.9531, 0.1887], ["H", "2i", 0.0968, 0.6493, 0.4011], ["H", "2i", 0.1489, 0.3915, 0.4983], ["H", "2i", 0.1536, 0.2079, 0.3093], ["H", "2i", 0.1338, 0.8724, 0.9457], ["H", "2i", 0.1494, 0.5533, 0.9336], ["H", "2i", 0.2027, 0.0582, 0.0312], ["H", "2i", 0.2969, 0.7036, 0.7851], ["H", "2i", 0.2825, 0.3503, 0.1357], ["H", "2i", 0.3506, 0.9703, 0.9536], ["H", "2i", 0.3391, 0.8703, 0.4904], ["H", "2i", 0.3112, 0.6162, 0.2386], ["H", "2i", 0.3217, 0.8408, 0.2454], ["H", "2i", 0.3489, 0.4277, 0.3791], ["H", "2i", 0.4008, 0.0321, 0.3374], ["H", "2i", 0.4059, 0.2188, 0.2285], ["H", "2i", 0.4033, 0.5685, 0.5913], ["H", "2i", 0.4602, 0.6999, 0.9451], ["H", "2i", 0.4935, 0.6855, 0.3911], ["F", "2i", 0.0158, 0.7046, 0.0713]], "relaxed_in": "r²SCAN+rVV10", "starting_structure": "a measured one from the Crystallography Open Database"}, "values": {"r²SCAN_gap_without_the_coupling_eV": 3.16, "r²SCAN_gap_with_the_coupling_eV": 3.16, "valence_top_at": "near k = (−0.25, 0.33, 0.42)", "conduction_bottom_at": "near k = (−0.04, 0.21, 0.25)", "valence_spin_splitting_meV": 0, "valence_spin_splitting_coefficient_α_eV_Å": 0, "conduction_spin_splitting_meV": 0, "conduction_spin_splitting_coefficient_α_eV_Å": 0}, "ground_state": {"method": "r²SCAN+rVV10", "program": "dft", "energy_above_hull_meV_per_atom": 137, "magnetic_order": "none"}, "notes_on_the_results": {"notes": ["Without the coupling, neither edge is a threefold level that lies clear of the other bands, so no split-off energy is given.", "The remaining notes are on the crystal's structure and ground state.", "Its volume ends 8% smaller than in the measured structure from which it began. The calculation leaves out thermal and zero-point expansion."]}, "run_times": {"this_property": ["r²SCAN single point, 2 runs (80 atoms): 14 s (60 k-points) and 21 s (18 k-points) on 16 vCPUs.", "r²SCAN single point with band energies, 3 runs (80 atoms, 18 k-points): from 7 s (bands at 15 k-points) to 16 s (bands at 77 k-points) on 16 vCPUs (AMD EPYC), summing to 34 s.", "r²SCAN+SOC single point with band energies (80 atoms, 18 k-points, with a search for the band edges over many further k-points): 28 s on 16 vCPUs (AMD EPYC).", "Together these used 26 vCPU-minutes."]}}